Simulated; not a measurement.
{"formula": "La4Pt3Sn", "space_group": "Pmm2", "property": "relaxed structure and formation energy", "method": {"name": "r²SCAN", "program": "our DFT code", "known_error": "On alloys and other crystals with few anions or none in our tests, it missed measured formation enthalpies by 0.05 eV per atom and volumes by 1.5% on average. Its competing phases and elements may have used any of our builds. Put on one zero, their energies agreed within 0.13 meV per atom in nine of ten, but about one magnetic run in fifty ended in another state."}, "notes": ["A learned potential took the relaxation's first steps, and DFT finished it. No distortion of lower symmetry was looked for, except any that an order of spins or orbitals brings, so the crystal may be unstable against one.", "The values with spin–orbit coupling rest on a further run, with no atom moved. All the others leave it out. In our tests on six compounds, our DFT code and VASP differed by 0.01 eV per atom on average in the coupling's effect on the formation energy.", "The hull is built from a list of measured and predicted phases of these elements, in the same method. Most of those were relaxed by a learned potential and then loosely by DFT, which in a few left the potential's cell as it was.", "In our tests the cohesive energies of 22 transition metals missed by 0.4 eV per atom on average, and a compound carries its elements' errors in proportion.", "The states at the Fermi level are averaged over about 0.1 eV.", "A label such as La1 counts that element's sites, in the structure's order.", "The formation energy is relative to double hcp La, fcc Pt and grey Sn.", "Our list of phases has no other structure of this formula, so none was compared.", "r²SCAN puts grey tin, the reference for Sn, about 0.1 eV per atom too far below white tin, the metal (against the real difference in Mehl et al., arXiv:2010.07168). So a metal's formation energy can be about 0.1 eV too high for each Sn atom, as our fit to measured intermetallics also finds, with a wide scatter. That changes its energy above the hull only where elemental Sn is a competing phase."], "values": {"formation_energy_eV_per_atom": -1.139, "energy_above_hull_meV_per_atom": 49, "cohesive_energy_eV_per_atom": 5.64, "band_gap_eV": 0.0, "states_at_fermi_level_per_eV_per_atom": 0.6, "unenhanced_sommerfeld_coefficient_mJ_per_K2_per_mol_of_atoms": 1.42, "density_g_per_cm3": 9.67, "volume_Å3_per_atom": 27.04, "magnetic_order": "none", "formation_energy_with_spin_orbit_eV_per_atom": -1.113, "band_gap_with_spin_orbit_eV": 0.0, "states_at_fermi_level_with_spin_orbit_per_eV_per_atom": 0.57, "dimensions_of_bonding": 3, "is_polar": true, "nearest_neighbours_Å": {"La–Pt": 3.0, "Pt–Sn": 3.0}, "neighbours": {"La1": "3 Pt (1 at 3.01 and 2 at 3.47 Å) and 4 Sn at 3.19 Å", "La2": "5 Pt (1 at 3.00 and 4 at 3.15 Å), 2 Sn at 3.31 Å and 4 La at 3.93 Å", "La3": "7 Pt (1 at 3.04, 4 at 3.14 and 2 at 3.31 Å) and 6 La (2 at 3.71 and 4 at 3.93 Å)", "La4": "6 Pt (4 at 3.11 and 2 at 3.16 Å), 1 Sn at 3.46 Å and 2 La at 3.71 Å", "Pt1": "7 La (1 at 3.01, 4 at 3.11 and 2 at 3.31 Å) and 2 Pt at 3.03 Å", "Pt2": "7 La (1 at 3.00, 4 at 3.14 and 2 at 3.16 Å) and 2 Pt at 3.03 Å", "Pt3": "2 Sn at 3.00 Å and 7 La (1 at 3.04, 4 at 3.15 and 2 at 3.47 Å)", "Sn": "2 Pt at 3.00 Å and 7 La (4 at 3.19, 2 at 3.31 and 1 at 3.46 Å)"}, "lowest_mixture_of_other_formulas": [{"formula": "LaPt", "space_group": "Cmcm", "share_of_atoms": 0.688, "formation_energy_eV_per_atom": -1.273, "structure_is_from": "the Materials Project"}, {"formula": "La4Sn3", "space_group": "I-43d", "share_of_atoms": 0.219, "formation_energy_eV_per_atom": -0.931, "structure_is_by_analogy": true}, {"formula": "LaPtSn", "space_group": "P-62m", "share_of_atoms": 0.094, "formation_energy_eV_per_atom": -1.159, "structure_is_from": "the Materials Project"}], "energy_above_that_mixture_meV_per_atom": 49}, "structure": {"cell": {"a": 4.183, "b": 4.542, "c": 11.384}, "sites": [["La", "1a", 0, 0, 0], ["La", "1b", 0, 0.5, 0.2967], ["La", "1c", 0.5, 0, 0.5109], ["La", "1d", 0.5, 0.5, 0.7681], ["Pt", "1a", 0, 0, 0.7358], ["Pt", "1b", 0, 0.5, 0.5602], ["Pt", "1c", 0.5, 0, 0.2435], ["Sn", "1d", 0.5, 0.5, 0.0718]], "relaxed_in": "r²SCAN", "before_relaxation": {"source": "a guess, made by putting other elements into a known structure and scaling its cell", "space_group": "Pmm2", "cell": {"a": 4.166, "b": 4.627, "c": 11.295}, "sites": [["La", "1a", 0, 0, 0], ["La", "1b", 0, 0.5, 0.2949], ["La", "1c", 0.5, 0, 0.5127], ["La", "1d", 0.5, 0.5, 0.7708], ["Pt", "1a", 0, 0, 0.7265], ["Pt", "1b", 0, 0.5, 0.5609], ["Pt", "1c", 0.5, 0, 0.236], ["Sn", "1d", 0.5, 0.5, 0.0696]]}}, "notes_on_the_results": {"notes": ["No lower state came from starting with parallel or opposed spins."]}, "run_times": {"relaxation_and_ground_state": ["The learned potential PET-MAD, first guess at the structure, which DFT may not use (8 atoms): 15 s on 4 vCPUs (AMD EPYC).", "Our DFT code, r²SCAN single point, 11 runs (8 atoms): from 12 s (168 k-points, light settings) to 40 s (432 k-points) on 4 vCPUs, summing to 5.2 min.", "Our DFT code, r²SCAN single point, 2 runs (16 atoms, spin-polarised, light settings): 25 s (84 k-points) and 31 s (96 k-points) on 16 vCPUs (AMD EPYC).", "Our DFT code, r²SCAN relaxation, 2 runs (8 atoms, 5 steps): 20 s (192 k-points) and 25 s (432 k-points) on 16 vCPUs (AMD EPYC).", "Our DFT code, r²SCAN single point with band energies (8 atoms, 210 k-points, bands at 186 k-points): 15 s on 16 vCPUs (AMD EPYC).", "Our DFT code, r²SCAN single point with density of states (8 atoms, 96 k-points, 768-point k-mesh for the density of states): 12 s on 16 vCPUs (AMD EPYC).", "Our DFT code, r²SCAN+SOC single point with density of states (8 atoms, 96 k-points, 768-point k-mesh for the density of states): 51 s on 16 vCPUs (Intel Xeon).", "Together these used 70 vCPU-minutes."]}}